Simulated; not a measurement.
{"formula": "PdSe2", "space_group": "Pbca", "property": "the band gap in the modified Becke–Johnson potential, a semilocal stand-in for a hybrid", "method": {"name": "the mBJ potential, starting from the crystal as relaxed in r²SCAN+rVV10", "program": "VASP 6.6.1", "run_in": "mBJ", "in_general": "Tran and Blaha's potential (2009) is made for gaps. It is self-consistent on the ground state's structure and magnetic order, without spin–orbit coupling. In our tests against measured gaps, it erred by 0.2 eV without bias for 29 common s–p semiconductors, where r²SCAN was 0.55 too low. mBJ averaged 0.7 too low for wide-gap insulators, 0.4 for empty d shells and 1.3 for copper(I). Open d shells can be far off. VASP gives the potential and its levels, and our own scripts find the band edges.", "caveats": ["The authors of mBJ fitted its two parameters to the measured band gaps of 23 solids, and this crystal may have been among them."]}, "values": {"band_gap_in_mBJ_in_eV": 0.08, "excess_of_the_least_direct_gap_over_the_band_gap_in_mBJ_in_eV": 0.63}, "structure": {"cell": {"a": 5.772, "b": 5.898, "c": 7.707}, "sites": [["Pd", "4a", 0, 0, 0], ["Se", "8c", 0.1116, 0.1186, 0.4063]], "relaxed_in": "r²SCAN+rVV10", "starting_structure": "a measured one from the Crystallography Open Database"}, "notes_on_the_results": {"notes": ["Band gap in mBJ, by VASP, on the structure that r²SCAN+rVV10 gave: 0.08 eV, indirect, from Γ to a point near k = (0.36, 0.44, 0.03). The least direct gap is 0.71 eV, at a point near k = (0.24, 0, 0). Here k is in the reciprocal axes of the conventional cell.", "The potential's strength c, which follows from the cell's mean of |∇ρ|/ρ, is 1.27. Becke and Johnson's own potential has c = 1.", "Band gap in r²SCAN+rVV10 itself, by our DFT code in the ground state: none, or under 0.05 eV, as the valence and conduction bands touch or nearly do. The valence bands' top is at Γ, and the conduction bands' bottom at a point near k = (0.36, 0.44, 0)."]}, "run_times": {"this_calculation": ["VASP, mBJ ground state and band-edge search (12 atoms, 96 k-points): 5.9 min on 16 vCPUs (Intel Xeon)."]}}